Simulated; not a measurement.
{"material": "amorphous SiO₂/largely crystalline HfO₂ with an oxide layer of 75% Zr and 25% Y", "family": "dipole layers between amorphous silica and largely crystalline hafnia", "design": {"dopant": "Y", "codopant": "Zr", "share": 75}, "added_cations_1e14_per_cm2": {"Y": 1.81, "Zr": 5.44}, "method": "Learned potentials made this structure. NEP89 quenched the two films, and PET-MAD relaxed them, and then, with every mass set to 25 u, melted the middle of the stack at 5000 K, held it at 3200 K for 4.5 ps, cooled it to 1400 K in 9 ps and then to 100 K, and relaxed it. r²SCAN at 500 eV (PAW, Γ point, dipole correction) then relaxed it for up to 12 steps, towards 0.12 eV/Å. Atoms tagged 0 stayed where the potentials put them, and those tagged 2 moved as one body. The undoped stacks' and crystalline oxides' values were calculated beforehand in the DFT code, with the same PAW files. A threshold shift is the vacuum step of a blank, which is the same stack with a layer of HfO₂, less this stack's.", "check_against_measurements": "This method missed its check: for six elements, differences between mean shifts were 0.32 V off, where 0.25 was allowed and predicting no change gives 0.44. That supports a large change's direction, and not its size. The other quantities are unchecked. Measured with Y alone, in other stacks: −0.14 V for 0.1 nm of its oxide, and −0.22 V for 0.7 nm (Zheng et al., IEEE Transactions on Electron Devices, 2022). No measured shift was compared for Zr.", "limits": "There is no silicon channel, gate metal or fixed charge, and the layer was put at the interface by hand. The potentials have no explicit long-range electrostatics. PET-MAD's energies favour large dipoles more than r²SCAN's do, so it probably exaggerates differences between layers. The slab's free faces can set its gap. The melt's height is fixed by an assumed volume for each oxide, which the added thickness mostly repeats.", "note": "This is one small glass. Its step scatters from glass to glass by 0.6 to 1.2 V, depending on the layer, so only the mean of many is a prediction. A state's shares are as the DFT code divides it among the atoms, and another division would give other shares.", "zero_of_the_shifts": "The blank only adds HfO₂ to HfO₂, which should shift nothing, yet its vacuum step lies 0.26 ± 0.05 V from that of the stack with no layer, for an unknown cause. So the zero of these shifts is unsure by about that much, and those from the blank were mostly more negative than the measured ones. This layer's mean shift is negative from the blank and positive from the stack with no layer, so the calculation doesn't show which way it moves a threshold.", "threshold_shift_of_all_cells_V": {"mean": -0.12, "standard_error": 0.061, "cells": 127, "mean_from_the_stack_with_no_layer": 0.141}, "r2SCAN": {"vacuum_step_hafnia_less_silica_eV": -1.131, "slab_gap_eV": 4.378, "highest_filled_state_shares": {"Si": 0.0, "O": 0.95, "Hf": 0.05, "Zr": 0.0, "Y": 0.0}, "lowest_empty_state_shares": {"Si": 0.01, "O": 0.32, "Hf": 0.09, "Zr": 0.57, "Y": 0.01}, "threshold_shift_V": -1.01, "largest_force_left_eV_per_angstrom": 0.099, "dopants": {"Y": {"effective_coordination_number": 4.99, "oxygen_bond_angstrom": 2.246, "share_of_its_oxygens_on_Si": 0.83, "share_of_its_oxygens_on_Hf": 0.42}, "Zr": {"effective_coordination_number": 5.08, "oxygen_bond_angstrom": 2.067, "share_of_its_oxygens_on_Si": 0.42, "share_of_its_oxygens_on_Hf": 0.42}}, "Si_O_Si_bridges": 40, "oxygens_on_one_Si": 16, "O_O_bonds": 0}, "structure_from_the_learned_potentials": {"cell_angstrom": [10.5, 10.5, 29.0], "elements": "Si Si O O O Si O Si Si O O Si O O Si O O O O O O Si O O Si Si Si Si O O O Si O O O O Si O Si O O O O O Si O O O Si O O Si O Si O O Si O O O Si O Si O O O O O Si O Si O Hf O Hf O O O O O O O O O Hf Hf Hf Hf O O O O O O O Hf Hf Hf O O O O O Hf Hf O O O O Hf O Hf O O O Hf O Hf Hf O Hf O O Hf O O O O Hf Hf Hf O Hf O O O O O Hf O Hf O O O Zr O O O O Zr O O Zr O O Zr Y O Zr O O O Y O O Zr O", "tags": "11010011101110000100101101000010011000100000001101111100010111110011101111111111112121212122211211222122222122221212212212121221212111212111122211111111111111111111111", "positions_angstrom": [[7.257, 5.658, 12.731], [5.779, 7.536, 9.416], [6.332, 1.3, 5.092], [2.874, 10.408, 12.268], [5.314, 8.679, 8.299], [4.929, 1.329, 5.946], [4.745, 1.543, 11.773], [7.954, 3.85, 10.465], [2.377, 9.176, 13.344], [9.841, 3.925, 6.819], [6.696, 2.931, 10.928], [8.069, 0.087, 13.009], [0.321, 6.032, 11.72], [1.359, 10.039, 5.339], [8.41, 9.022, 7.286], [3.289, 8.158, 5.519], [5.456, 6.79, 6.315], [0.981, 4.894, 15.098], [3.045, 9.826, 7.532], [9.927, 9.384, 6.857], [4.51, 6.63, 9.912], [8.284, 3.799, 7.281], [1.27, 3.584, 11.348], [1.508, 10.11, 14.345], [10.483, 0.13, 5.984], [0.032, 7.545, 12.266], [7.74, 1.018, 5.866], [6.879, 6.454, 7.01], [4.402, 2.863, 6.026], [0.426, 1.409, 6.854], [0.558, 1.189, 10.959], [3.821, 6.833, 6.298], [3.861, 0.31, 5.255], [7.276, 9.495, 13.93], [2.887, 5.482, 12.174], [8.003, 7.577, 6.681], [0.567, 2.962, 7.245], [3.082, 6.84, 7.776], [0.268, 2.64, 10.412], [7.867, 2.301, 6.853], [8.279, 9.181, 8.878], [9.19, 0.723, 5.113], [6.716, 6.516, 8.629], [3.444, 5.372, 5.672], [4.472, 10.071, 8.305], [1.948, 3.514, 6.671], [9.245, 6.473, 16.199], [4.117, 10.451, 9.828], [2.856, 9.693, 5.901], [7.691, 5.264, 11.209], [7.183, 1.494, 13.146], [3.435, 5.821, 8.959], [6.769, 8.062, 10.591], [1.686, 3.441, 15.215], [8.104, 3.951, 8.872], [0.556, 2.949, 8.863], [3.469, 4.04, 6.621], [1.476, 8.299, 12.308], [7.447, 10.14, 6.648], [9.548, 0.368, 13.606], [6.06, 2.308, 12.262], [5.266, 9.476, 12.019], [1.609, 5.183, 11.269], [9.304, 3.124, 10.933], [3.98, 4.497, 8.126], [5.157, 0.792, 7.479], [2.079, 5.5, 9.75], [8.028, 10.224, 11.414], [4.268, 0.046, 11.423], [7.414, 4.981, 6.585], [8.204, 8.885, 10.494], [9.504, 8.148, 11.129], [7.647, 6.497, 19.787], [2.196, 0.068, 19.791], [7.558, 1.229, 19.759], [4.195, 2.544, 18.436], [0.539, 2.694, 18.342], [5.849, 5.351, 20.008], [4.661, 7.51, 18.002], [0.544, 10.417, 17.684], [3.786, 5.747, 15.129], [9.467, 5.336, 20.059], [2.358, 9.577, 23.899], [0.644, 5.202, 18.014], [2.355, 2.893, 22.374], [2.437, 3.764, 18.506], [5.855, 8.142, 22.38], [5.867, 9.139, 18.649], [4.106, 6.739, 21.894], [5.969, 2.624, 20.267], [9.357, 9.574, 23.904], [7.605, 9.261, 22.087], [2.355, 1.517, 23.846], [9.386, 0.102, 19.807], [0.686, 2.174, 15.021], [4.108, 0.228, 23.471], [9.195, 9.134, 18.376], [9.334, 3.884, 18.671], [2.356, 6.768, 23.849], [0.606, 9.261, 22.084], [0.609, 6.74, 21.893], [7.45, 10.35, 18.198], [0.606, 4.011, 22.081], [5.856, 2.894, 22.374], [7.607, 0.227, 23.472], [2.353, 4.326, 23.9], [7.604, 6.741, 21.893], [2.357, 5.335, 19.929], [4.105, 1.49, 21.89], [7.606, 5.477, 23.473], [0.608, 1.489, 21.888], [9.356, 2.893, 22.374], [9.302, 7.896, 20.224], [5.857, 4.322, 23.903], [5.832, 7.889, 20.267], [4.105, 5.477, 23.475], [7.607, 1.489, 21.889], [4.001, 1.091, 19.774], [0.607, 5.477, 23.472], [9.356, 6.764, 23.847], [0.582, 1.24, 19.727], [4.106, 4.011, 22.086], [2.425, 7.882, 19.919], [9.356, 8.143, 22.378], [4.142, 5.077, 18.143], [4.109, 9.264, 22.082], [9.356, 1.513, 23.842], [9.308, 2.626, 20.258], [2.357, 8.144, 22.377], [10.141, 0.502, 15.663], [0.607, 0.228, 23.47], [9.176, 9.249, 16.205], [4.125, 6.458, 19.74], [7.641, 2.631, 18.287], [5.855, 9.571, 23.908], [5.789, 0.095, 20.079], [9.357, 4.324, 23.901], [2.338, 2.568, 20.225], [5.923, 3.838, 18.596], [8.703, 1.71, 15.938], [0.634, 6.516, 19.776], [5.857, 1.511, 23.841], [7.607, 4.011, 22.084], [5.853, 6.762, 23.849], [5.098, 6.129, 16.476], [3.696, 8.411, 13.868], [10.068, 7.61, 13.818], [5.554, 3.309, 13.429], [2.524, 3.395, 16.558], [0.702, 6.433, 16.35], [5.602, 5.967, 12.847], [7.546, 7.846, 18.27], [5.671, 8.099, 13.398], [0.327, 7.807, 18.24], [7.648, 7.193, 13.065], [8.415, 7.769, 15.001], [1.281, 1.419, 12.946], [2.16, 7.845, 16.551], [4.007, 4.687, 13.524], [4.072, 10.078, 18.19], [7.879, 4.659, 13.81], [2.652, 3.165, 13.889], [7.3, 3.092, 15.099], [7.682, 5.085, 18.32], [6.006, 4.296, 16.441], [2.203, 9.081, 18.12], [6.266, 7.434, 15.375]]}, "structure_after_r2SCAN": {"cell_angstrom": [10.5, 10.5, 29.0], "elements": "Si Si O O O Si O Si Si O O Si O O Si O O O O O O Si O O Si Si Si Si O O O Si O O O O Si O Si O O O O O Si O O O Si O O Si O Si O O Si O O O Si O Si O O O O O Si O Si O Hf O Hf O O O O O O O O O Hf Hf Hf Hf O O O O O O O Hf Hf Hf O O O O O Hf Hf O O O O Hf O Hf O O O Hf O Hf Hf O Hf O O Hf O O O O Hf Hf Hf O Hf O O O O O Hf O Hf O O O Zr O O O O Zr O O Zr O O Zr Y O Zr O O O Y O O Zr O", "tags": "11010011101110000100101101000010011000100000001101111100010111110011101111111111112121212122211211222122222122221212212212121221212111212111122211111111111111111111111", "positions_angstrom": [[7.235, 5.642, 12.709], [5.773, 7.53, 9.412], [6.332, 1.3, 5.092], [2.847, 10.37, 12.23], [5.314, 8.679, 8.299], [4.929, 1.329, 5.946], [4.699, 1.545, 11.755], [7.944, 3.82, 10.456], [2.359, 9.156, 13.329], [9.841, 3.925, 6.819], [6.674, 2.898, 10.884], [8.043, 0.077, 12.963], [0.291, 6.01, 11.687], [1.359, 10.039, 5.339], [8.41, 9.022, 7.286], [3.289, 8.158, 5.519], [5.456, 6.79, 6.315], [0.911, 4.877, 14.967], [3.045, 9.826, 7.532], [9.927, 9.384, 6.857], [4.504, 6.625, 9.907], [8.284, 3.799, 7.281], [1.248, 3.567, 11.327], [1.494, 10.103, 14.319], [10.483, 0.13, 5.984], [0.013, 7.508, 12.275], [7.74, 1.018, 5.866], [6.879, 6.454, 7.01], [4.402, 2.863, 6.026], [0.426, 1.409, 6.854], [0.54, 1.159, 10.913], [3.821, 6.833, 6.298], [3.861, 0.31, 5.255], [7.245, 9.48, 13.87], [2.859, 5.485, 12.144], [8.003, 7.577, 6.681], [0.567, 2.962, 7.245], [3.082, 6.84, 7.776], [0.249, 2.619, 10.395], [7.867, 2.301, 6.853], [8.279, 9.181, 8.878], [9.19, 0.723, 5.113], [6.716, 6.516, 8.629], [3.444, 5.372, 5.672], [4.472, 10.071, 8.305], [1.948, 3.514, 6.671], [9.157, 6.451, 16.169], [4.084, 10.467, 9.809], [2.856, 9.693, 5.901], [7.683, 5.227, 11.203], [7.155, 1.48, 13.107], [3.427, 5.818, 8.957], [6.764, 8.047, 10.59], [1.632, 3.438, 15.096], [8.104, 3.951, 8.872], [0.556, 2.949, 8.863], [3.469, 4.04, 6.621], [1.45, 8.266, 12.314], [7.447, 10.14, 6.648], [9.526, 0.329, 13.551], [6.032, 2.292, 12.223], [5.26, 9.489, 11.967], [1.584, 5.165, 11.244], [9.283, 3.081, 10.928], [3.98, 4.497, 8.126], [5.157, 0.792, 7.479], [2.063, 5.486, 9.728], [8.007, 10.232, 11.368], [4.238, 0.046, 11.399], [7.414, 4.981, 6.585], [8.197, 8.875, 10.488], [9.483, 8.143, 11.157], [7.563, 6.441, 19.635], [2.123, 0.013, 19.659], [7.477, 1.183, 19.604], [4.116, 2.507, 18.287], [0.46, 2.663, 18.189], [5.762, 5.3, 19.867], [4.543, 7.493, 17.876], [0.494, 10.411, 17.579], [3.705, 5.758, 15.057], [9.397, 5.279, 19.886], [2.272, 9.504, 23.745], [0.609, 5.186, 17.856], [2.27, 2.82, 22.219], [2.35, 3.736, 18.369], [5.769, 8.069, 22.225], [5.779, 9.104, 18.514], [4.02, 6.666, 21.739], [5.877, 2.559, 20.115], [9.271, 9.5, 23.749], [7.519, 9.188, 21.932], [2.269, 1.444, 23.692], [9.306, 0.049, 19.666], [0.641, 2.166, 14.911], [4.022, 0.155, 23.316], [9.112, 9.076, 18.258], [9.25, 3.833, 18.509], [2.27, 6.694, 23.694], [0.52, 9.187, 21.929], [0.523, 6.666, 21.738], [7.369, 10.301, 18.063], [0.52, 3.937, 21.926], [5.77, 2.821, 22.219], [7.521, 0.153, 23.318], [2.268, 4.252, 23.746], [7.518, 6.668, 21.738], [2.272, 5.279, 19.814], [4.019, 1.416, 21.735], [7.52, 5.404, 23.318], [0.522, 1.416, 21.733], [9.27, 2.82, 22.219], [9.214, 7.831, 20.066], [5.771, 4.249, 23.748], [5.743, 7.835, 20.118], [4.02, 5.404, 23.32], [7.521, 1.416, 21.734], [3.924, 1.049, 19.622], [0.521, 5.403, 23.317], [9.27, 6.691, 23.692], [0.507, 1.183, 19.562], [4.02, 3.938, 21.931], [2.352, 7.826, 19.786], [9.27, 8.07, 22.223], [4.051, 5.05, 18.018], [4.023, 9.19, 21.928], [9.27, 1.44, 23.688], [9.216, 2.57, 20.09], [2.271, 8.07, 22.222], [10.125, 0.49, 15.596], [0.521, 0.155, 23.315], [9.13, 9.24, 16.113], [4.033, 6.414, 19.612], [7.54, 2.587, 18.124], [5.77, 9.498, 23.753], [5.709, 0.043, 19.941], [9.271, 4.25, 23.746], [2.255, 2.508, 20.067], [5.824, 3.796, 18.467], [8.693, 1.71, 15.851], [0.56, 6.46, 19.618], [5.771, 1.438, 23.686], [7.521, 3.938, 21.929], [5.767, 6.689, 23.694], [5.036, 6.124, 16.386], [3.694, 8.408, 13.831], [10.067, 7.522, 13.838], [5.539, 3.307, 13.378], [2.478, 3.377, 16.428], [0.625, 6.443, 16.182], [5.585, 5.956, 12.793], [7.452, 7.799, 18.125], [5.651, 8.093, 13.327], [0.275, 7.79, 18.108], [7.634, 7.179, 13.025], [8.347, 7.742, 14.965], [1.276, 1.398, 12.883], [2.07, 7.86, 16.382], [3.985, 4.682, 13.48], [3.999, 10.063, 18.041], [7.848, 4.67, 13.815], [2.621, 3.157, 13.79], [7.241, 3.081, 15.065], [7.591, 5.04, 18.176], [5.893, 4.272, 16.326], [2.142, 9.043, 17.988], [6.212, 7.435, 15.301]]}, "run_times": ["melt and quench of 2 cells with the learned potential PET-MAD, 64 runs (167 atoms): 2,131 to 6,857 s each on 4 vCPUs (AMD EPYC, Intel Xeon).", "r²SCAN relaxation, 127 runs (167 atoms): 118 to 1,053 s each on 16 vCPUs (AMD EPYC, Intel Xeon).", "HSE06 single point, 4 runs (167 atoms): 379 to 1,100 s each on 16 vCPUs (AMD EPYC)."]}